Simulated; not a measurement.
{"formula": "Cr2FeB2", "space_group": "P4/mbm", "property": "electric field gradients and quadrupole couplings", "method": {"name": "r²SCAN", "program": "dft", "known_error": "In our tests on 74 crystals, none a known magnet or with a U, 83 quadrupole couplings lay typically 10% from the measured ones, but small ones can be far off, and in four salts with nearly degenerate d orbitals Fe's Mössbauer splittings were mostly 1.6 to 3 times too large."}, "notes": ["The gradients are for atoms at rest. Vzz is the tensor's principal value of largest size. A coupling is the size of eQVzz/h, for the isotope's tabulated quadrupole moment Q (Stone, IAEA, INDC(NDS)-0833, 2021).", "The gradients are those of the magnetic state, whose order, uneven filling of the orbitals or slight distortion can give a site a gradient or an asymmetry that the structure's symmetry forbids. Where it makes a site's atoms differ, the largest is given. An NQR line leaves out the hyperfine field of that order, which would split it.", "The remaining notes are on the crystal's structure and ground state.", "r²SCAN puts the magnetic metals Cr, Fe and Co too low in energy beside many of their compounds, so one that has been made can seem unstable, most of all where that element is among its competing phases.", "r²SCAN can give a metal moments that are too large, or that the real one lacks, and can choose the wrong order."], "caution": "Some of these results are doubtful; see the notes after them.", "structure": {"cell": {"a": 5.508, "c": 2.896}, "sites": [["Cr", "4g", 0.1743, 0.6743, 0], ["Fe", "2b", 0, 0, 0.5], ["B", "4h", 0.3855, 0.8855, 0.5]], "relaxed_in": "r²SCAN", "starting_structure": "a calculated one from the Alexandria database"}, "values": {"sites": {"Cr": {"Vzz_1e21_V_per_m2": 0.98, "asymmetry": 0.92, "isotope": "53Cr", "quadrupole_coupling_size_MHz": 3.55, "highest_NQR_line_MHz": 2.01}, "Fe": {"Vzz_1e21_V_per_m2": 1.26, "asymmetry": 0.0}, "B": {"Vzz_1e21_V_per_m2": 0.07, "asymmetry": 0.11, "Vzz_axis": "at right angles to c (towards a neighbouring B)", "isotope": "11B", "quadrupole_coupling_size_MHz": 0.073, "highest_NQR_line_MHz": 0.036}}}, "ground_state": {"method": "r²SCAN", "program": "dft", "energy_above_hull_meV_per_atom": 26, "magnetic_order": "antiferromagnetic"}, "notes_on_the_results": {"notes": ["Among the atoms of B, Vzz lies along 2 different directions.", "By Löwdin's projections, B's p orbital along the axis of Vzz holds 0.87 electrons, and the two across it 0.92 each on average. These counts move charge from anions to cations, so they compare only between sites with like neighbours, and to about 0.03 electron. In our tests an imbalance of under 0.2 electron followed the gradient poorly.", "At Cr and Fe, a coarser mesh of k-points may change the gradient by up to a quarter, or by 0.04 × 10²¹ V/m² where it is small.", "Where the asymmetry is near 1, Vzz's sign and axis say little.", "The remaining notes are on the crystal's structure and ground state.", "Against the structure on which the magnetic orders were first compared, the lowest one's relaxation strains the crystal by up to 1.2%."]}, "run_times": {"this_property": ["r²SCAN single point with electric field gradients, 2 runs (20 atoms, spin-polarised): 37 s (490 k-points) and 42 s (1,024 k-points) on 16 vCPUs (AMD EPYC).", "r²SCAN single point (20 atoms, 490 k-points, spin-polarised): 51 s on 16 vCPUs (AMD EPYC).", "Together these used 35 vCPU-minutes."]}}